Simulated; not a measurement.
{"formula": "Cu0.1Ag0.9GaTe2", "space_group": "I-42d", "property": "random alloy", "of": {"alloy": "Cu1-xAgxGaTe2", "x": 0.9}, "method": {"name": "r²SCAN+rVV10 on a special quasirandom cell of 80 atoms, at 0 K and without the entropy of mixing; the gap is HSE06's without spin–orbit coupling, self-consistent on one k-point, plus what a dense mesh adds in the end members, and with degenerate band edges averaged", "program": "The DFT code, and icet 4.0 for the arrangement", "known_error": "In our tests on 14 alloys of tetrahedral semiconductors, the gap (with spin–orbit coupling, where that was calculated) was on average 0.2 eV narrower than the measured one (mostly at low temperature); and six alloys' interaction parameters lay on average 0.03 eV from those fitted to phase diagrams, usually above."}, "notes": ["The gap with spin–orbit coupling is HSE06's, less the 0.18 eV that the coupling takes from the end members' gaps in r²SCAN+rVV10, in proportion.", "In our tests two codes' mixing energies differed by up to 1.3 meV per atom, which here would be 0.06 eV in the interaction parameter.", "The cell holds only 2 Cu atoms, so it is a rough stand-in for a random alloy, above all for the bowing.", "The distances are means over each shared site's 4 nearest atoms.", "The formation energy is relative to fcc Ag, fcc Cu, α-Ga and trigonal Te."], "values": {"band_gap_eV": 1.24, "band_gap_with_spin_orbit_eV": 1.06, "gap_type": "direct", "valence_top_at": "Γ", "conduction_bottom_at": "Γ", "bowing_at_this_x_eV": 0.24, "end_members_gaps_in_this_structure_eV": {"CuGaTe2": 1.39, "AgGaTe2": 1.25}, "mixing_energy_meV_per_atom": 2.5, "interaction_parameter_eV_per_shared_site": 0.111, "formation_energy_eV_per_atom": -0.301, "density_g_per_cm3": 5.97, "volume_Å3_per_atom": 29.81, "volume_above_vegards_law_percent": 0.0, "mean_nearest_neighbour_distances_Å": {"Cu–Te": 2.59, "Ag–Te": 2.76}}, "structure": {"cell": {"a": 6.285, "c": 12.072}, "sites": [[{"Cu": 0.1, "Ag": 0.9}, "4a", 0, 0, 0], ["Ga", "4b", 0, 0, 0.5], ["Te", "8d", 0.2653, 0.25, 0.125]], "relaxed_in": "r²SCAN+rVV10", "starting_structure": "one between the relaxed CuGaTe2 and AgGaTe2, both begun in the structure of CuGaTe2, which is a calculated one from the Materials Project"}, "ground_state": {"method": "r²SCAN+rVV10", "program": "dft", "energy_above_hull_meV_per_atom": 3}, "notes_on_the_results": {"notes": ["The structure is the supercell's average, in CuGaTe2's symmetry, and the atoms lie up to 0.18 Å from its sites. A learned potential took the relaxation's first steps, and DFT finished it."]}, "run_times": {"this_property": ["r²SCAN+rVV10 single point, 4 runs (8 atoms): from 6 s (75 k-points) to 12 s (75 k-points, spin-polarised) on 4 vCPUs (AMD EPYC), summing to 37 s.", "r²SCAN+rVV10 relaxation (8 atoms, 5×5×5 k-mesh, 5 steps): 11 s on 4 vCPUs (AMD EPYC).", "r²SCAN+rVV10 single point with band energies, 2 runs (8 atoms, 147 k-points): 7 s (bands at 3 k-points) and 17 s (bands at 70 k-points) on 4 vCPUs (AMD EPYC).", "r²SCAN+rVV10+SOC single point with band energies, 2 runs (8 atoms, 75 k-points): 14 s (bands at 8 k-points) and 35 s (with a search for the band edges over many further k-points) on 16 vCPUs (Intel Xeon).", "The learned potential PET-MAD, first guess at the structure, which DFT may not use (8 atoms): 17 s on 4 vCPUs (AMD EPYC).", "r²SCAN+rVV10 single point, 7 runs (8 atoms): from 11 s (36 k-points, spin-polarised) to 20 s (80 k-points) on 4 vCPUs (AMD EPYC), summing to 1.7 min.", "r²SCAN+rVV10 relaxation, 2 runs (8 atoms): 12 s (36 k-points, 4 steps) and 15 s (75 k-points, 5 steps) on 4 vCPUs (AMD EPYC).", "r²SCAN+rVV10 relaxation (80 atoms, 2×2×2 k-mesh, 4 steps): 2.1 min on 16 vCPUs (AMD EPYC).", "r²SCAN+rVV10 single point with band energies, 4 runs (8 atoms): from 8 s (10 k-points, bands at 3 k-points) to 22 s (5×5×5 k-mesh, bands at 61 k-points) on 4 vCPUs (AMD EPYC), summing to 48 s.", "r²SCAN+rVV10 single point with band energies (80 atoms, 1 k-point, bands at 1 k-point): 25 s on 16 vCPUs (AMD EPYC).", "The learned potential PET-MAD, relaxations of the shaken end members, with the choice of their supercell (80 atoms): 2.0 min on 4 vCPUs (AMD EPYC).", "HSE06 single point with band energies, 4 runs (8 atoms, bands at 3 k-points): from 20 s (10 k-points) to 26 s (75 k-points) on 16 vCPUs (AMD EPYC), summing to 90 s.", "icet and the learned potential PET-MAD, search for a special quasirandom structure, and its relaxation to start DFT from (80 atoms): 88 s on 4 vCPUs (AMD EPYC).", "r²SCAN+rVV10+SOC single point with band energies, 2 runs (8 atoms, 10 k-points, bands at 3 k-points): 20 to 21 s each on 4 vCPUs (AMD EPYC).", "HSE06 single point with unfolded bands (80 atoms, 1 k-point, bands at 1 k-point): 19 min on 32 vCPUs (AMD EPYC).", "Together these used 12 vCPU-hours.", "Of these, the runs added for a random alloy's supercell (methods run: r²SCAN+rVV10, a learned potential, HSE06, r²SCAN+rVV10+SOC) used 12 vCPU-hours.", "A calculation may also rest on runs that weren't added for it.", "Its runs, timed or not, include those on its pure end members."]}}